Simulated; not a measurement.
{"series": "Knocking F, kicked with any ligands of its own, off bare diamond(100), with symmetric dimers (2×1), along the normal, after a modification (added F)", "what_changes": "the coverage, and with it the site", "about": "These values are gathered from the members' own records, and the series may have further members that aren't given here. A pair of members is compared in the methods that have both. The methods disagree on it if two put it in opposite orders, each by more than any stated margin, and it's otherwise too close to tell if one is within that margin. Signs are counted likewise. A percentage is null where the mean size is within the margin. Agreement between methods doesn't show that they're right.", "quantities": [{"quantity": "the least kick that takes it off, in eV", "methods_and_checks": ["Molecular dynamics in r²SCAN in VASP, on few k-points, with each threshold found to within 3%. Where surfaces are compared, each has one site, chosen for its few bonds to the host, and beside a foreign atom if any is. It needn't be the easiest site. A group's atoms all get the same velocity, and the threshold for a recoil of just one of them could be quite different. A sample was searched again in other functionals. Three thresholds in r²SCAN were checked against electron-beam damage. A threshold's largest part is the energy to free an atom, which was checked by 24 elements' cohesive energies, without zero-point or spin–orbit terms. In r²SCAN those are a mean of 0.36 eV (6%) off, and the differences between elements 0.51 eV (25%), of which 94% have the right sign. The three thresholds meet the marks that were set beforehand, but those differences miss theirs, of 20%, so a comparison between elemental solids is rough."], "members": [{"member": "2 in the cell, or 2.0 per nm²: F from atom 145, with 1 bond to C", "r²SCAN": 5.54}, {"member": "4 in the cell, or 4.0 per nm²: F from atom 145, with 1 bond to C", "r²SCAN": 5.57}, {"member": "8 in the cell, or 7.9 per nm²: F from atom 144, with 1 bond to C", "r²SCAN": 5.6}, {"member": "12 in the cell, or 11.9 per nm²: F from atom 148, with 1 bond to C", "note": "Its own record lists doubts.", "r²SCAN": 5.34}, {"member": "16 in the cell, or 15.8 per nm²: F from atom 104, with 1 bond to C", "r²SCAN": 5.34}, {"member": "20 in the cell, or 19.8 per nm²: F from atom 108, with 1 bond to C", "note": "F₃C leaves. Its own record lists doubts.", "r²SCAN": 1.85}]}, {"quantity": "the frozen removal energy, in eV", "methods_and_checks": ["In VASP, on few k-points. The energy to take the kicked atoms far away with every atom frozen, theirs and the slab's, as single points on the r²SCAN structure. The slab and the free atoms are each neutral, and each the lowest that a few starting spins led to. The other methods start from r²SCAN's electronic states, and only rVV10 has long-range dispersion. Nothing relaxes, so it's more than a desorption energy. It can't be measured."], "members": [{"member": "2 in the cell, or 2.0 per nm²: F from atom 145, with 1 bond to C", "r²SCAN": 5.04, "r²SCAN+rVV10": 5.12, "PBEsol": 5.7, "RPBE": 4.91, "HSE06": 5.06}, {"member": "4 in the cell, or 4.0 per nm²: F from atom 145, with 1 bond to C", "r²SCAN": 5.03, "r²SCAN+rVV10": 5.12, "PBEsol": 5.7, "RPBE": 4.9, "HSE06": 5.05}, {"member": "8 in the cell, or 7.9 per nm²: F from atom 144, with 1 bond to C", "r²SCAN": 5.01, "r²SCAN+rVV10": 5.1, "PBEsol": 5.68, "RPBE": 4.88, "HSE06": 5.03}, {"member": "12 in the cell, or 11.9 per nm²: F from atom 148, with 1 bond to C", "note": "Its own record lists doubts.", "r²SCAN": 4.76, "r²SCAN+rVV10": 4.87, "PBEsol": 5.45, "RPBE": 4.53, "HSE06": 4.75}, {"member": "16 in the cell, or 15.8 per nm²: F from atom 104, with 1 bond to C", "r²SCAN": 4.73, "r²SCAN+rVV10": 4.84, "PBEsol": 5.41, "RPBE": 4.49, "HSE06": 4.71}, {"member": "20 in the cell, or 19.8 per nm²: F from atom 108, with 1 bond to C", "note": "Its own record lists doubts.", "r²SCAN": 4.8, "r²SCAN+rVV10": 4.9, "PBEsol": 5.43, "RPBE": 4.47, "HSE06": 4.77}], "agreement": {"margin": 0.1, "all methods": {"on_each_member's_sign": {"agree": 6, "disagree": 0}, "on_each_pair's_order": {"agree": 9, "disagree": 0, "too_close_to_tell": 6}}, "r²SCAN+rVV10 against r²SCAN": {"on_each_member's_sign": {"agree": 6, "disagree": 0}, "on_each_pair's_order": {"agree": 9, "disagree": 0, "too_close_to_tell": 6}, "mean_difference": 0.0967, "mean_absolute_difference_as_percent_of_the_mean_size": 2.0, "mean_absolute_difference_in_changes_between_members_as_percent_of_their_mean_size": 8.6}, "PBEsol against r²SCAN": {"on_each_member's_sign": {"agree": 6, "disagree": 0}, "on_each_pair's_order": {"agree": 9, "disagree": 0, "too_close_to_tell": 6}, "mean_difference": 0.667, "mean_absolute_difference_as_percent_of_the_mean_size": 13.6, "mean_absolute_difference_in_changes_between_members_as_percent_of_their_mean_size": 14.0}, "RPBE against r²SCAN": {"on_each_member's_sign": {"agree": 6, "disagree": 0}, "on_each_pair's_order": {"agree": 9, "disagree": 0, "too_close_to_tell": 6}, "mean_difference": -0.198, "mean_absolute_difference_as_percent_of_the_mean_size": 4.1, "mean_absolute_difference_in_changes_between_members_as_percent_of_their_mean_size": 55.6}, "HSE06 against r²SCAN": {"on_each_member's_sign": {"agree": 6, "disagree": 0}, "on_each_pair's_order": {"agree": 9, "disagree": 0, "too_close_to_tell": 6}, "mean_difference": 0.0, "mean_absolute_difference_as_percent_of_the_mean_size": 0.4, "mean_absolute_difference_in_changes_between_members_as_percent_of_their_mean_size": 15.6}}}]}